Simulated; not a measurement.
{"formula": "CuAuAl", "space_group": "I4mm", "property": "electric field gradients and quadrupole couplings", "method": {"name": "r²SCAN", "program": "dft", "known_error": "These runs use's own PAW data, which differ from the ground state's."}, "notes": ["The gradients are for atoms at rest. Vzz is the tensor's principal value of largest size. A coupling is the size of eQVzz/h, for the isotope's tabulated quadrupole moment Q (Stone, IAEA, INDC(NDS)-0833, 2021).", "Spin–orbit coupling is left out, which can move the gradients at and beside Au. In our tests it moved some heavy elements' by next to nothing, and Bi's in Bi₂Se₃ by over half."], "caution": "Some of these results are doubtful; see the notes after them.", "structure": {"cell": {"a": 3.218, "c": 8.321}, "sites": [["Cu", "2a", 0, 0, 0], ["Au", "2a", 0, 0, 0.3228], ["Al", "2a", 0, 0, 0.6512]], "relaxed_in": "r²SCAN", "starting_structure": "a calculated one from the Alexandria database"}, "values": {"sites": {"Cu": {"Vzz_1e21_V_per_m2": -3.14, "asymmetry": 0.0, "isotope": "63Cu", "quadrupole_coupling_size_MHz": 16.7, "highest_NQR_line_MHz": 8.35}, "Au": {"Vzz_1e21_V_per_m2": -23.0, "asymmetry": 0.0, "Vzz_axis": "along c (along its bonds to Al and Cu)", "isotope": "197Au", "quadrupole_coupling_size_MHz": 304, "highest_NQR_line_MHz": 152}, "Al": {"Vzz_1e21_V_per_m2": -0.77, "asymmetry": 0.0, "isotope": "27Al", "quadrupole_coupling_size_MHz": 2.73, "highest_NQR_line_MHz": 0.82}}}, "ground_state": {"method": "r²SCAN", "program": "dft", "energy_above_hull_meV_per_atom": 13, "magnetic_order": "none"}, "notes_on_the_results": {"notes": ["By Löwdin's projections in the DFT code, Au's d orbitals hold 9.63 electrons, and dxy + dx²−y² − (dxz + dyz)/2 − dz² is +0.03, with z along the axis of Vzz. These counts move charge from anions to cations, so they compare only between sites with like neighbours, and to about 0.03 electron. A positive imbalance makes Vzz more positive, but uneven p orbitals, which aren't counted, often outweigh it.", "The gradient at Au is less sure than the known error says. Those of linear gold(I) were 11 to 38% too small, and those of square-planar gold(III) up to 1.9 mm/s off, most of all where the measured one is near zero.", "At Cu and Al, a coarser mesh of k-points may change the gradient by up to a quarter, or by 0.04 × 10²¹ V/m² where it is small."]}, "run_times": {"this_property": ["r²SCAN single point with electric field gradients (3 atoms, 23,328 k-points): 56 s on 4 vCPUs (Intel Xeon).", "r²SCAN single point with electric field gradients on a coarser k-mesh as a check (3 atoms, 9,375 k-points): 29 s on 4 vCPUs (Intel Xeon).", "r²SCAN single point (3 atoms, 5,400 k-points): 21 s on 4 vCPUs (AMD EPYC).", "Together these used 7.1 vCPU-minutes."]}}